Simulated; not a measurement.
{"formula": "Ac2CoFeO6", "space_group": "P4/mmm", "property": "refractive index and optical absorption", "method": {"name": "r²SCAN+U by independent particles, moved to HSE06's gap, without excitons, local fields, phonons or spin–orbit coupling", "program": "dft", "known_error": "We have no test on magnets, and in our tests on 54 other crystals with direct gaps over 1.2 eV, it missed the refractive index measured below the gap by 3% on average."}, "notes": ["In a magnet one shift for all transitions is crude, and those within an ion's own shell, which colour many such crystals, are missing. Its magnetic order, with its orbitals, has less symmetry than the given structure, and so adds to any difference between polarisations. Domains, or warmth, would average that part out.", "The onsets share the error of HSE06's gap. In our tests on 44 magnetic insulators of 3d metals, HSE06 missed the measured gap, mostly an edge of absorption, by 0.7 eV on average, and was usually too wide.", "The remaining notes are on the crystal's structure and ground state.", "In our tests on oxides, the gap in r²SCAN with a U missed measured ones by 0.5 eV on average, and was about as often too wide as too narrow.", "r²SCAN+U can choose the wrong magnetic order, or give one to a crystal that really has none."], "caution": "Some of these results are doubtful; see the notes after them.", "values": {"refractive_index_at_long_wavelengths": 2.35, "electronic_permittivity": 5.52, "refractive_index_at_589_nm": 2.48, "refractive_index_at_589_nm_by_polarisation": {"across c": 2.49, "along c": 2.45}, "birefringence_at_long_wavelengths": 0.034, "birefringence_at_589_nm": 0.052, "abbe_number": 12, "onset_of_direct_absorption_at_1_per_μm_eV": 3.19, "onset_above_band_gap_eV": 0.39, "onset_of_direct_absorption_at_10_per_μm_eV": 3.45, "direct_absorption_at_589_nm_per_μm": 0, "efficiency_of_an_ideal_solar_cell_0.5_μm_thick_by_direct_absorption_percent": 3.3}, "structure": {"cell": {"a": 5.541, "c": 3.939}, "sites": [["Co", "1a", 0, 0, 0], ["Fe", "1c", 0.5, 0.5, 0], ["Ac", "2e", 0, 0.5, 0.5], ["O", "1b", 0, 0, 0.5], ["O", "1d", 0.5, 0.5, 0.5], ["O", "4j", 0.2457, 0.2457, 0]], "relaxed_in": "r²SCAN+U (U = 2.3 eV on Co and 2.5 eV on Fe)", "starting_structure": "a calculated one from the Alexandria database"}, "ground_state": {"method": "r²SCAN+U", "program": "dft", "energy_above_hull_meV_per_atom": 8, "magnetic_order": "antiferromagnetic"}, "notes_on_the_results": {"notes": ["Every transition is moved up by 0.91 eV, which makes the least direct gap 2.94 eV, as in HSE06. The band gap in HSE06 is 2.80 eV, and without phonons nothing is absorbed between the two.", "The transition across r²SCAN+U's least direct gap is weak: its Kane energy 2|p|²/m is 0.14 eV, as a mean over polarisations (0.22 across c and 0.00 along c). The first transition at that point whose mean Kane energy is 1 eV or more lies 0.66 eV higher.", "Some polarisation reaches 1 per μm at 3.06 eV, and at 3.35 eV all of them do, a spread of 0.29 eV. By axis, it is first reached at 3.06 eV across c and 3.34 eV along c.", "Up to 10 eV, the mean ε₂, smoothed by 0.1 eV, has peaks of 6.0 at 4.1 eV and 6.2 at 9.3 eV.", "Sunlight (AM1.5G) offers 3.1 mA/cm² above the band gap of 2.80 eV, of which a film 500 nm thick on a mirror, with no reflection at its front, absorbs 1.5 by direct transitions. With only the radiative loss of a perfect absorber with that gap, a film's efficiency would be 3.3%.", "The order of its spins splits polarisations that the given structure makes alike, so the spread of the onsets is unsure, and the birefringence may owe something to that order.", "If this gap lies between the filled and the empty d levels of Co, HSE06 may overstate it, since in pyrite it sets such levels over 1 eV farther apart than GW does (Zhang and Jiang, 2021, Front. Chem. 9, 747972). The onsets would then be too high, and the index too low.", "The remaining notes are on the crystal's structure and ground state.", "The crystal lies 8 meV per atom above another structure of this formula, one from our own calculations in space group C2/m."]}, "run_times": {"this_property": ["HSE06 single point with band energies (20 atoms, 32 k-points, bands at 3 k-points, spin-polarised): 60 s on 32 vCPUs (Intel Xeon).", "r²SCAN+U single point with independent-particle optics, 2 runs (20 atoms, 150 k-points, spin-polarised): 32 s (1 k-point for the optics, 96 empty bands) and 15 min (123 empty bands, k·p interpolation between the k-points) on 16 vCPUs (AMD EPYC).", "Together these used 4.7 vCPU-hours."]}}